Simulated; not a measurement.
{"film": "amorphous Ga–Zn oxide (Ga:Zn = 2:1)", "defect": "an oxygen vacancy", "method": "Plane-wave PAW DFT in VASP 6.6.1, with the potentials In_d, Ga_d_GW, Zn, O and H, at 450 eV, in a periodic amorphous cell of about 72 metal atoms, made self-consistent at the one k-point (¼, ¼, ¼). Each run begins with a rough one in PBEsol, which in a charged cell gives a BRMIX warning, as it starts from neutral atoms. Every run is a single point at a structure that r²SCAN relaxed in our DFT code, in a cell that a learned potential had quenched. A defect's structure is a minimum from a search about one site. It needn't be the lowest there, nor its charge the stable one. The cell has one defect for about 100 O, and a uniform background cancels any charge. Its O are matched to the perfect film's by the least movement, which also names any vacant site, and a distance from the defect is from the nearest of that site and its H. r²SCAN and LAK are meta-GGAs, and HSE06 is a screened hybrid. A shift is a core electron's binding energy, as XPS sees it, less its element's mean in the perfect cell. An initial-state shift has no hole, and is that of the depth of r²SCAN's 1s level, for the metals too. A shift with the hole comes from the cost in total energy of taking an electron from one atom's O 1s, In 3d, Ga 2p or Zn 2p shell and out of the cell, while the valence electrons relax, without spin, and the atoms and the other core electrons are held. That cost less the 1s level's depth is set against its mean over eight O, or two atoms of that metal, drawn at random from the perfect cell, and the difference is added to the initial-state shift. A defect's cell is aligned with the perfect one on the levels of the half of the atoms that lie furthest from the defect. The atoms described are any hydroxyl's O, the nearest metal to any H on metal and, where electrons are trapped, the nearby metal or pair of metals whose spheres gain most s electrons in r²SCAN. Beside an H, those must also match the metals that hold the electrons in our DFT code. If that leaves no O or no metal, the most changed one is added, which is that within 4 Å whose 1s level the defect moves most, up or down. In, Ga and Zn count as bonded to O within 2.65, 2.35 and 2.5 Å, and to H within 2.45, 2.2 and 2.25, and H to O within 1.3.", "film's_making": "The film is modelled by 8 cubic, periodic and stoichiometric cells of 168 atoms, with no surface and no hydrogen of their own. A learned potential cooled each from a melt, at 10 K/ps from 1,900 to 700 K, at no pressure. r²SCAN relaxed the cells to zero pressure, though a cube keeps a shear stress of about 1 GPa, and aged them: it put a vacancy (neutral, and +2) or a proton at each O, or a hydride beside each metal atom, relaxed, undid that and relaxed again, and kept any form that was over 0.04 eV lower with no O–O or metal–metal bond. A wider search can still find lower ones. A sputtered or ALD film isn't made so, and its structure may differ.", "known_errors": "An initial-state shift can have the wrong sign beside a defect: in our first 450 or so defects, r²SCAN's hole added 0.4 to 1.0 eV at a hydroxyl, and took 0.3 to 1.0 eV from a metal with trapped electrons, 0.2 ± 0.1 from a hydride's metal and 0.1 ± 0.2 from an O beside a vacancy. Beside a charged defect that was alone, with no free carriers, the shifts would be roughly 0.2 eV higher for each positive charge and lower for each negative one, which can be 100% of them, and that isn't added. The few drawn atoms leave the zero of the shifts with a hole unsure by about 0.04 eV, or 8% of a shift of 0.5 eV. In five defects' cells, a cutoff of 600 eV or four k-points moved r²SCAN's shifts by at most 0.01 eV, or 2% of their mean size. Between gases, such shifts were within about 5% of those of PySCF with all electrons, though each metal had only two or three gases. No larger cell was tried, and no second code has repeated a film.", "lab_check": "Against hydroxyls' measured O 1s shifts in eight crystalline hydroxides and oxyhydroxides, r²SCAN's were 14% (0.16 eV) off on average, mostly too small, which passes our bar of 25%. LAK's and HSE06's were 12% off. In amorphous InGaZnO₄, ZnGa₂O₄ and ZnAl₂O₄, seven separations of O 1s from a metal's line, less the same in that metal's own oxide, were 92% (0.23 eV) off in r²SCAN, which misses that bar, though the sources themselves scatter by 0.1 to 0.3 eV. The shifts of metal–metal bonds in GaSe and InSe had the right sign and were 33% too small, but are too few for a test. No shift at a vacancy or a hydride was checked.", "series": "XPS shifts: oxygen vacancies in amorphous Ga–Zn oxide (Ga:Zn = 2:1)", "cell": {"name": "cell 5, site 164", "atoms_with_no_defect": "Ga48 Zn24 O96", "side_Å": 12.79, "film's_density_g/cm³": 5.08}, "charge": "0", "metals_about_the_vacant_site_in_the_perfect_film": "Ga2Zn", "atoms_within_4_Å_of_the_defect_or_described_below,_by_their_numbers_in_this_cell,_xyz_in_Å": "the vacant site: 0.00 0.00 0.00; Ga 15: -0.36 1.22 -0.64; Ga 21: 1.31 -0.68 0.16; Zn 70: -1.41 -1.48 0.59; O 127: 0.36 -2.28 0.53; O 150: 2.14 0.34 1.60; O 93: -2.54 -0.71 -0.94; O 125: -2.09 1.86 0.06; O 130: -0.90 1.11 -2.43; O 85: 0.51 2.80 -0.23; O 72: -0.09 -1.67 -2.42; O 136: -2.39 -0.14 1.88; Zn 52: 1.27 2.32 1.54; Ga 46: -1.58 -0.60 -2.56; O 117: 0.15 1.29 2.97; O 116: 2.95 -1.56 -0.38; Ga 44: -3.39 0.51 0.26; Zn 57: 0.10 -3.33 -1.29; Ga 42: -1.68 1.18 3.03; Ga 0: 1.45 -0.01 3.57; O 110: 3.13 1.53 -1.70", "atoms": [{"line": "O 1s of atom 127", "is": "the most changed O within 4 Å", "neighbours_(and_how_many_O_each_metal_has)": "Ga at 1.91 Å (3 O), Zn at 1.94 Å (4 O), Zn at 2.11 Å (4 O), Zn at 2.13 Å (4 O)", "from_the_defect_Å": 2.37, "in_the_perfect_film": "Ga at 1.86 Å (4 O), Zn at 2.03 Å (4 O), Zn at 2.05 Å (4 O), Zn at 2.11 Å (5 O)", "moved_from_there_Å": 0.26, "initial-state_shift_in_r²SCAN_eV": 0.36, "of_which_the_change_from_the_perfect_film_eV": 0.29, "shift_with_the_hole_eV": {"r²SCAN": -0.09, "LAK": -0.12, "HSE06": -0.11}}, {"line": "Ga 2p of atom 21", "is": "a metal with a share of the trapped electrons", "neighbours": "O at 1.91, 1.93 and 1.94 Å; nearest metal Ga at 2.65 Å", "from_the_defect_Å": 1.49, "in_the_perfect_film": "O at 1.84, 1.86, 1.86 and 1.88 Å; nearest metal Zn at 2.84 Å", "moved_from_there_Å": 0.43, "s_electrons_gained_in_r²SCAN": 0.08, "initial-state_shift_in_r²SCAN_eV": 0.45, "of_which_the_change_from_the_perfect_film_eV": 0.11, "shift_with_the_hole_eV": {"r²SCAN": -0.06, "LAK": -0.03, "HSE06": -0.05}}, {"line": "Ga 2p of atom 15", "is": "a metal with a share of the trapped electrons", "neighbours": "O at 1.85, 1.88 and 1.97 Å; nearest metal Ga at 2.65 Å", "from_the_defect_Å": 1.42, "in_the_perfect_film": "O at 1.81, 1.82, 1.83 and 1.87 Å; nearest metal Zn at 2.93 Å", "moved_from_there_Å": 0.43, "s_electrons_gained_in_r²SCAN": 0.07, "initial-state_shift_in_r²SCAN_eV": 0.1, "of_which_the_change_from_the_perfect_film_eV": 0.29, "shift_with_the_hole_eV": {"r²SCAN": -0.4, "LAK": -0.37, "HSE06": -0.42}}], "other_atoms_within_4_Å": {"columns": "the atom (and its neighbours), its distance from the defect in Å, its initial-state shift in r²SCAN, and the change in that from the perfect film, in eV", "rows": ["Zn 70 (4 O, was 5 O) 2.12 0.60 0.41", "O 150 (Ga3Zn) 2.69 0.27 -0.15", "O 93 (Ga2Zn2) 2.80 0.18 0.20", "O 125 (Ga3) 2.80 -0.05 -0.15", "O 130 (Ga2Zn) 2.82 -0.12 -0.15", "O 85 (Ga2Zn) 2.85 -0.28 -0.18", "O 72 (Ga2Zn) 2.94 -0.30 0.05", "O 136 (Ga3Zn) 3.05 0.33 0.08", "Zn 52 (5 O) 3.06 -0.17 -0.05", "Ga 46 (4 O) 3.07 -0.21 -0.01", "O 117 (Ga2Zn) 3.24 -0.13 -0.07", "O 116 (Ga2Zn) 3.36 0.29 -0.21", "Ga 44 (5 O) 3.44 0.16 0.06", "Zn 57 (4 O) 3.57 0.18 0.11", "Ga 42 (4 O) 3.66 0.17 -0.04", "Ga 0 (5 O) 3.85 0.10 -0.07", "O 110 (Ga2Zn) 3.88 -0.41 -0.05"]}, "initial-state_shifts_in_r²SCAN_of_the_cell's_95_O": {"mean_change_from_the_perfect_film_of_the_11_within_4_Å_eV": -0.03, "greatest_eV": {"here": 0.81, "at_the_same_sites_in_the_perfect_film": 0.9}, "number_over_+0.8_eV": {"here": 1, "at_the_same_sites_in_the_perfect_film": 1}}, "mean_seconds_for_one_hole_on_16_vCPUs,_with_the_last_two_starting_from_r²SCAN's_orbitals": {"the start in PBEsol": 233, "r²SCAN": 304, "LAK": 302, "HSE06": 2418}, "run_times": ["r²SCAN ground state, with core levels and field gradients, in VASP, 2 runs (167 to 168 atoms): 392 to 681 s each on 16 vCPUs (AMD EPYC, Intel Xeon).", "single points with a core hole in r²SCAN, then LAK, then HSE06, in VASP, 3 runs (167 atoms): 1,772 to 4,332 s each on 16 vCPUs (AMD EPYC).", "LAK ground state, with core levels and field gradients, in VASP (167 atoms): 1,211 s on 16 vCPUs (AMD EPYC).", "HSE06 ground state, with core levels and field gradients, in VASP (167 atoms): 3,723 s on 16 vCPUs (AMD EPYC)."]}